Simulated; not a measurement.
{"formula": "SrVSi2O6", "space_group": "C2/c", "property": "infrared spectrum", "method": {"name": "r²SCAN+U (U = 1 eV on V), from the harmonic vibrations at Γ and the Born charges, with those charges from Berry phases, and with the electronic permittivity in HSE06", "program": "dft", "known_error": "In our tests of r²SCAN on 200 measured infrared and Raman lines of 41 crystals, half of the frequencies were within 1.6% and nine in ten within 7%, soft ones worst, but no intensity was compared with a measurement; none of those tests was on a magnet."}, "notes": ["In our tests HSE06's electronic permittivity was 5% below the measured one in MnO, and 7 to 25% below PBEsol+U's in four oxides.", "By symmetry, the optical modes are 14Ag + 16Bg, seen in Raman spectra alone; and 13Au + 14Bu, seen in infrared spectra alone.", "Only a few kinds of bond are examined in naming a mode's motion, so it may also stretch others.", "The lines are at their harmonic, transverse frequencies. Stability away from Γ wasn't calculated. Intensities are areas, averaged over directions and for a mole of the formula as it's written. A relative one has the largest as 100, and is null where symmetry forbids the line. Brackets give the direction of the field that is absorbed. Only the main shares of the kinetic energy are given.", "The remaining notes are on the crystal's structure and ground state.", "In our tests on oxides, the gap in r²SCAN with a U missed measured ones by 0.5 eV on average, and was about as often too wide as too narrow.", "r²SCAN+U can choose the wrong magnetic order, or give one to a crystal that really has none."], "caution": "Some of these results are doubtful; see the notes after them.", "structure": {"cell": {"a": 9.975, "b": 9.307, "c": 5.26, "beta": 103.8}, "sites": [["Sr", "4e", 0, 0.1969, 0.25], ["V", "4e", 0, 0.592, 0.25], ["Si", "8f", 0.2149, 0.0908, 0.782], ["O", "8f", 0.1196, 0.4176, 0.1471], ["O", "8f", 0.1437, 0.2424, 0.7042], ["O", "8f", 0.1536, 0.0156, 0.0197]], "relaxed_in": "r²SCAN+U (U = 1 eV on V)", "starting_structure": "a guess, made by putting other elements into another crystal's structure, and relaxing or resizing it with learned potentials"}, "values": {"infrared_active_lines": 27, "strongest_line_cm-1": 851, "its_intensity_km_per_mol": 1098, "total_intensity_km_per_mol": 6821, "highest_polar_longitudinal_frequency_cm-1": 1127, "lines": [{"frequency_cm-1": 71, "symmetry": "Bu (⊥ b)", "relative_intensity": 8, "raman_active": false, "kinetic_energy": "Sr 49%, O 34%"}, {"frequency_cm-1": 72, "symmetry": "Bg", "relative_intensity": null, "raman_active": true, "kinetic_energy": "Sr 78%"}, {"frequency_cm-1": 128, "symmetry": "Ag", "relative_intensity": null, "raman_active": true, "kinetic_energy": "Sr 77%"}, {"frequency_cm-1": 130, "symmetry": "Bg", "relative_intensity": null, "raman_active": true, "kinetic_energy": "Sr 44%, O 43%"}, {"frequency_cm-1": 153, "symmetry": "Bg", "relative_intensity": null, "raman_active": true, "kinetic_energy": "Sr 45%, O 34%, Si 15%"}, {"frequency_cm-1": 156, "symmetry": "Ag", "relative_intensity": null, "raman_active": true, "kinetic_energy": "O 59%, Si 39%"}, {"frequency_cm-1": 175, "symmetry": "Au (∥ b)", "relative_intensity": 4, "raman_active": false, "kinetic_energy": "Sr 56%, V 19%, O 16%"}, {"frequency_cm-1": 181, "symmetry": "Bg", "relative_intensity": null, "raman_active": true, "kinetic_energy": "V 42%, O 25%, Sr 20%"}, {"frequency_cm-1": 184, "symmetry": "Bu (⊥ b)", "relative_intensity": 3, "raman_active": false, "kinetic_energy": "O 45%, Sr 37%, Si 16%"}, {"frequency_cm-1": 193, "symmetry": "Au (∥ b)", "relative_intensity": 6, "raman_active": false, "kinetic_energy": "O 66%"}, {"frequency_cm-1": 195, "symmetry": "Bu (⊥ b)", "relative_intensity": 5, "raman_active": false, "kinetic_energy": "Sr 38%, V 29%, O 29%"}, {"frequency_cm-1": 204, "symmetry": "Ag", "relative_intensity": null, "raman_active": true, "kinetic_energy": "V 52%, O 30%, Si 16%"}, {"frequency_cm-1": 231, "symmetry": "Ag", "relative_intensity": null, "raman_active": true, "kinetic_energy": "O 79%, Si 19%"}, {"frequency_cm-1": 239, "symmetry": "Bg", "relative_intensity": null, "raman_active": true, "kinetic_energy": "V 64%, O 31%"}, {"frequency_cm-1": 242, "symmetry": "Bu (⊥ b)", "relative_intensity": 0, "raman_active": false, "kinetic_energy": "O 69%"}, {"frequency_cm-1": 262, "symmetry": "Bu (⊥ b)", "relative_intensity": 8, "raman_active": false, "kinetic_energy": "O 61%, V 31%"}, {"frequency_cm-1": 268, "symmetry": "Ag", "relative_intensity": null, "raman_active": true, "kinetic_energy": "O 59%"}, {"frequency_cm-1": 294, "symmetry": "Bu (⊥ b)", "relative_intensity": 21, "raman_active": false, "kinetic_energy": "O 60%, V 24%"}, {"frequency_cm-1": 297, "symmetry": "Ag", "relative_intensity": null, "raman_active": true, "kinetic_energy": "O 84%"}, {"frequency_cm-1": 304, "symmetry": "Au (∥ b)", "relative_intensity": 0, "raman_active": false, "kinetic_energy": "O 88%"}, {"frequency_cm-1": 305, "symmetry": "Bg", "relative_intensity": null, "raman_active": true, "kinetic_energy": "O 52%, V 37%"}, {"frequency_cm-1": 312, "symmetry": "Au (∥ b)", "relative_intensity": 6, "raman_active": false, "kinetic_energy": "O 45%, V 43%"}, {"frequency_cm-1": 328, "symmetry": "Bg", "relative_intensity": null, "raman_active": true, "kinetic_energy": "O 64%, V 24%"}, {"frequency_cm-1": 335, "symmetry": "Bg", "relative_intensity": null, "raman_active": true, "kinetic_energy": "O 87%"}, {"frequency_cm-1": 341, "symmetry": "Au (∥ b)", "relative_intensity": 3, "raman_active": false, "kinetic_energy": "O 98%"}, {"frequency_cm-1": 367, "symmetry": "Bu (⊥ b)", "relative_intensity": 15, "raman_active": false, "kinetic_energy": "O 55%, V 24%, Si 20%"}, {"frequency_cm-1": 368, "symmetry": "Bg", "relative_intensity": null, "raman_active": true, "kinetic_energy": "O 82%"}, {"frequency_cm-1": 373, "symmetry": "Ag", "relative_intensity": null, "raman_active": true, "kinetic_energy": "O 72%, Si 16%"}, {"frequency_cm-1": 383, "symmetry": "Ag", "relative_intensity": null, "raman_active": true, "kinetic_energy": "O 86%"}, {"frequency_cm-1": 396, "symmetry": "Au (∥ b)", "relative_intensity": 2, "raman_active": false, "kinetic_energy": "O 69%, Si 28%"}, {"frequency_cm-1": 398, "symmetry": "Bu (⊥ b)", "relative_intensity": 1, "raman_active": false, "kinetic_energy": "O 79%"}, {"frequency_cm-1": 441, "symmetry": "Bg", "relative_intensity": null, "raman_active": true, "kinetic_energy": "O 62%, Si 30%"}, {"frequency_cm-1": 451, "symmetry": "Bu (⊥ b)", "relative_intensity": 85, "raman_active": false, "kinetic_energy": "O 68%, Si 24%"}, {"frequency_cm-1": 467, "symmetry": "Au (∥ b)", "relative_intensity": 13, "raman_active": false, "kinetic_energy": "O 73%, Si 22%"}, {"frequency_cm-1": 490, "symmetry": "Ag", "relative_intensity": null, "raman_active": true, "kinetic_energy": "O 75%, Si 24%"}, {"frequency_cm-1": 496, "symmetry": "Au (∥ b)", "relative_intensity": 41, "raman_active": false, "kinetic_energy": "O 76%, Si 23%"}, {"frequency_cm-1": 500, "symmetry": "Bu (⊥ b)", "relative_intensity": 0, "raman_active": false, "kinetic_energy": "O 67%, Si 30%"}, {"frequency_cm-1": 503, "symmetry": "Bg", "relative_intensity": null, "raman_active": true, "kinetic_energy": "O 98%"}, {"frequency_cm-1": 510, "symmetry": "Au (∥ b)", "relative_intensity": 0, "raman_active": false, "kinetic_energy": "O 97%"}, {"frequency_cm-1": 514, "symmetry": "Ag", "relative_intensity": null, "raman_active": true, "kinetic_energy": "O 68%, Si 31%"}, {"frequency_cm-1": 536, "symmetry": "Bg", "relative_intensity": null, "raman_active": true, "kinetic_energy": "O 72%, Si 25%"}, {"frequency_cm-1": 623, "symmetry": "Bu (⊥ b)", "relative_intensity": 19, "raman_active": false, "kinetic_energy": "O 62%, Si 36%"}, {"frequency_cm-1": 652, "symmetry": "Ag", "relative_intensity": null, "raman_active": true, "kinetic_energy": "O 69%, Si 31%"}, {"frequency_cm-1": 667, "symmetry": "Au (∥ b)", "relative_intensity": 4, "raman_active": false, "kinetic_energy": "Si 86%", "motion": "stretches Si–O"}, {"frequency_cm-1": 695, "symmetry": "Bg", "relative_intensity": null, "raman_active": true, "kinetic_energy": "Si 81%, O 19%", "motion": "stretches Si–O"}, {"frequency_cm-1": 851, "symmetry": "Bu (⊥ b)", "relative_intensity": 100, "raman_active": false, "kinetic_energy": "O 80%, Si 20%", "motion": "stretches Si–O"}, {"frequency_cm-1": 851, "symmetry": "Ag", "relative_intensity": null, "raman_active": true, "kinetic_energy": "O 80%, Si 20%", "motion": "stretches Si–O"}, {"frequency_cm-1": 904, "symmetry": "Bg", "relative_intensity": null, "raman_active": true, "kinetic_energy": "O 81%, Si 19%", "motion": "stretches Si–O"}, {"frequency_cm-1": 912, "symmetry": "Au (∥ b)", "relative_intensity": 23, "raman_active": false, "kinetic_energy": "O 82%, Si 18%", "motion": "stretches Si–O"}, {"frequency_cm-1": 955, "symmetry": "Au (∥ b)", "relative_intensity": 36, "raman_active": false, "kinetic_energy": "O 88%", "motion": "stretches Si–O"}, {"frequency_cm-1": 958, "symmetry": "Bu (⊥ b)", "relative_intensity": 75, "raman_active": false, "kinetic_energy": "O 68%, Si 32%", "motion": "stretches Si–O"}, {"frequency_cm-1": 963, "symmetry": "Bg", "relative_intensity": null, "raman_active": true, "kinetic_energy": "O 85%", "motion": "stretches Si–O"}, {"frequency_cm-1": 1001, "symmetry": "Ag", "relative_intensity": null, "raman_active": true, "kinetic_energy": "O 70%, Si 30%", "motion": "stretches Si–O"}, {"frequency_cm-1": 1026, "symmetry": "Bg", "relative_intensity": null, "raman_active": true, "kinetic_energy": "O 55%, Si 45%", "motion": "stretches Si–O"}, {"frequency_cm-1": 1031, "symmetry": "Ag", "relative_intensity": null, "raman_active": true, "kinetic_energy": "O 54%, Si 46%", "motion": "stretches Si–O"}, {"frequency_cm-1": 1039, "symmetry": "Bu (⊥ b)", "relative_intensity": 74, "raman_active": false, "kinetic_energy": "O 57%, Si 43%", "motion": "stretches Si–O"}, {"frequency_cm-1": 1046, "symmetry": "Au (∥ b)", "relative_intensity": 68, "raman_active": false, "kinetic_energy": "O 56%, Si 44%", "motion": "stretches Si–O"}]}, "ground_state": {"method": "r²SCAN+U", "program": "dft", "energy_above_hull_meV_per_atom": 0, "magnetic_order": "antiferromagnetic"}, "notes_on_the_results": {"notes": ["The second strongest line, at 451 cm⁻¹, is 85% as strong as the strongest, so a small error could make them change places.", "The Born charges, as means over directions and each element's atoms, are 2.58 for Sr, 1.95 for V, 3.30 for Si and −1.85 for O. A line's dipole needn't follow from the mean Born charges, since their principal values run from −2.85 to −1.27 for O."]}, "run_times": {"this_property": ["r²SCAN+U finite-difference Γ-point phonons with their ground state (20 atoms, 75 k-points, spin-polarised): 14 min on 16 vCPUs (Intel Xeon).", "r²SCAN+U single point with Berry-phase polarisation, 31 runs (20 atoms, 150 k-points, spin-polarised): 19 to 68 s each on 16 vCPUs, summing to 22 min.", "HSE06 single point (20 atoms, 24 k-points, spin-polarised): 24 s on 16 vCPUs (AMD EPYC).", "HSE06 DFPT permittivity and Born charges with their ground state (20 atoms, 24 k-points, further k-points of its own for the field's response, spin-polarised): 5.4 min on 32 vCPUs (Intel Xeon).", "Together these used 13 vCPU-hours."]}}